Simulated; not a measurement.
{"formula": "BaMnSb2", "space_group": "I4/mmm", "property": "magnetic moments under pressure", "method": {"name": "r²SCAN+rVV10, from cells of slightly less and more volume with the shape and atoms relaxed, at 0 K", "program": "dft", "known_error": "In our tests of r²SCAN on three strongly magnetic metals, the net moment's fall with pressure was within 12% of the measured one in two of them, but three times too small in YFe₂, and in 29 crystals whose d ln m/d ln V was 1 or more, another meta-GGA found no magnetic order in half, and typically differed by a factor of two in the rest."}, "notes": ["The values leave out spin–orbit coupling.", "The remaining notes are on the crystal's structure and ground state.", "A real form can lie above another if it is made at high pressure or temperature. DFT can also misrank two forms, as r²SCAN puts rutile above anatase, and hcp Co above bcc.", "r²SCAN+rVV10 can give a metal moments that are too large, or that the real one lacks, and can choose the wrong order."], "caution": "The crystal's structure or ground state is in some doubt; see the notes after the results.", "values": {"log_moment_slope_with_log_volume": 0.21, "hydrostatic_bulk_modulus_GPa": 41.9}, "structure": {"cell": {"a": 4.45, "c": 24.532}, "sites": [["Ba", "4e", 0, 0, 0.1131], ["Mn", "4d", 0, 0.5, 0.25], ["Sb", "4c", 0, 0.5, 0], ["Sb", "4e", 0, 0, 0.3163]], "relaxed_in": "r²SCAN+rVV10", "starting_structure": "a calculated one from the Materials Project"}, "ground_state": {"method": "r²SCAN+rVV10", "program": "dft", "energy_above_hull_meV_per_atom": 10, "magnetic_order": "antiferromagnetic"}, "notes_on_the_results": {"notes": ["With 2% less and more volume (steps of 0.02 in ln V), and the shape and atoms relaxed, in the same magnetic order, the pressure changes by +0.88 and −0.80 GPa, which is a bulk modulus of 41.9 GPa. Each 1% of volume changes a by 0.29% and c by 0.43%.", "The integral of the spin density's size, which is 1.16 μB per atom, changes by −0.44% when squeezed and by +0.41% when stretched, so d ln m/d ln V is 0.21.", "The remaining notes are on the crystal's structure and ground state.", "The crystal lies 10 meV per atom above another structure of this formula, one from our own calculations in space group Imm2.", "The ground state's bands, in r²SCAN+rVV10, touch or overlap only slightly, and that functional can close a real gap."]}, "run_times": {"this_property": ["r²SCAN+rVV10 relaxation in a fixed cell, 5 runs (16 atoms, 196 k-points, spin-polarised): from 25 s (2 steps) to 48 s (3 steps) on 16 vCPUs (AMD EPYC), summing to 2.9 min."]}}